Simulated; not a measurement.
{"material": "amorphous Hf₅₀La₅₀ oxide", "family": "amorphous high-κ oxides", "design": {"base": "La", "second": "Hf", "second_percent": 50, "third": null, "third_percent": 0, "fourth": null, "fourth_percent": 0, "nitrogen": 0}, "nominal_atomic_percent": {"Hf": 18.18, "La": 18.18, "O": 63.64}, "method": "One cell of this glass, which learned potentials quenched from the melt and DFT then relaxed. One cell's values scatter about the glass's. Springs kept the hot anions from pairing. So fast a quench leaves more disorder than a real glass has, and the composition may really crystallise or unmix. VASP then calculated the cells in r²SCAN+rVV10 at one k-point, without spin. A cell counts as relaxed if no force is over 0.15 eV/Å. A learned potential proposes how the ions follow a strain or a field, and directions in which it slides are pinned. That can leave one cell's modulus a fifth too high. The moduli are Voigt's averages, an upper bound. Neighbours are counted within 1.32 times the cation's usual distance to its three nearest anions, and their means are over the cations. The mean bond length averages each kind of bond's median. The formation energy is from the elements' crystals and molecules, whose runs had their own cutoff and k-meshes, with no correction. The electrons' responses are plain r²SCAN's. The spectrum is of independent electrons on a finer mesh, with the empty bands raised by HSE06's shift. Tauc's line is fitted where α is 30,000 to 200,000 per cm, and no gap is given where it ends well below the cells' lowest transitions. The index is at 633 nm, from ε∞ in a finite field, with that spectrum's dispersion.", "check_against_measurements": {"summary": "Against measurements on dense films and bulk glasses of oxides and oxynitrides, this method's mean error, and its root-mean-square error in a change, were: density 1% low and 5% (45 cases); Young's modulus 18% low and 21% (29 cases); index 1% high and 3% (34 cases); dielectric constant κ 3% low and 37% (76 cases); Tauc gap 13% low and 23% (31 cases, and 1 with no value). Over amorphous materials of all sorts, they were 1% high and 2% for 50 bond lengths, and 1% high and 13% for 53 coordination numbers. No formation energy or thermal conductivity was compared.", "properties": {"density": {"bar": "met", "least_change_taken_as_resolved": "12%"}, "Young's modulus": {"bar": "missed, with an error in a change of 21% (23% among films), against a bar of 11% and 64% for predicting no change", "least_change_taken_as_resolved": "26%"}, "refractive index": {"bar": "missed, with an error in a change of 4.1% among films, against a bar of 3.5% and 19% for predicting no change", "least_change_taken_as_resolved": "7%"}, "dielectric constant κ": {"bar": "missed, with an error in a change of 37% (45% among films), against a bar of 15% and 90% for predicting no change", "least_change_taken_as_resolved": "57%"}, "Tauc gap": {"bar": "missed, with an error in a change of 23%, against a bar of 9% and 39% for predicting no change", "least_change_taken_as_resolved": "26%"}, "mean bond length": {"bar": "missed, with an error in a change of 2.7% among films, against a bar of 2% and 22% for predicting no change", "least_change_taken_as_resolved": "4%"}, "mean coordination number": {"bar": "missed, with an error in a change of 13% (15% among films), against a bar of 10% and 69% for predicting no change", "least_change_taken_as_resolved": "17%"}}}, "known_limit": "In the comparison with measurements, five of nine films with much La or Zr had a calculated κ of 1.6 to 1.8 times the measured one, though two of LaLuO₃ had a third too little. So a rise in κ that comes from adding either may not be real.", "atoms_in_the_cell": {"Hf": 18, "La": 18, "O": 63}, "density_g_per_cm3": 7.868, "youngs_modulus_gpa": 121.972, "mean_coordination": 6.639, "mean_bond_length_angstrom": 2.304, "formation_energy_ev_per_atom": -3.786, "static_dielectric_constant": 21.979, "refractive_index": 2.081, "tauc_gap_ev": 5.482, "bulk_modulus_gpa": 109.91, "shear_modulus_gpa": 46.376, "electronic_dielectric_constant": 4.204, "hse06_gap_between_levels_at_gamma_ev": 5.213, "failures": [], "structure_from_the_learned_potential": {"cubic_cell_side_angstrom": 11.265, "positions_angstrom": {"Hf": [[0.344, 8.71, 2.015], [0.168, 2.492, 10.726], [7.812, 2.759, 10.607], [6.477, 5.441, 10.52], [0.945, 0.587, 1.909], [7.703, 9.754, 4.752], [3.119, 5.701, 5.805], [3.062, 2.196, 4.256], [9.216, 4.394, 7.885], [2.985, 9.36, 7.568], [3.779, 6.778, 9.046], [0.17, 3.073, 5.185], [3.835, 6.704, 0.981], [0.355, 10.052, 9.49], [8.015, 1.801, 5.178], [5.133, 0.395, 5.751], [1.274, 4.898, 8.298], [8.346, 8.867, 9.774]], "La": [[10.19, 6.183, 11.027], [11.187, 10.671, 5.215], [5.464, 3.576, 7.535], [9.257, 3.511, 2.323], [9.087, 10.884, 1.046], [3.19, 9.967, 0.311], [3.653, 3.142, 11.187], [5.825, 4.841, 3.378], [6.232, 7.6, 6.882], [5.882, 1.105, 2.261], [2.299, 1.491, 7.996], [7.153, 7.954, 1.746], [5.503, 11.221, 9.349], [3.557, 8.957, 4.015], [9.303, 0.75, 8.144], [9.334, 6.597, 4.456], [1.349, 5.447, 2.811], [10.82, 7.704, 7.299]], "O": [[4.602, 8.425, 1.961], [9.828, 8.183, 1.218], [8.064, 5.575, 2.885], [9.536, 10.546, 10.004], [3.184, 4.896, 1.587], [10.273, 8.177, 9.522], [9.515, 8.831, 5.291], [7.217, 9.681, 11.221], [5.833, 6.097, 1.216], [4.412, 2.83, 2.922], [1.919, 6.166, 9.595], [7.407, 1.164, 9.462], [7.888, 1.727, 1.096], [2.437, 10.64, 9.27], [6.708, 0.414, 4.346], [9.69, 2.858, 9.627], [0.178, 7.493, 3.566], [1.821, 7.43, 1.376], [1.19, 6.074, 6.583], [0.668, 10.076, 0.284], [11.164, 3.601, 7.097], [4.734, 0.453, 0.298], [2.063, 9.572, 5.758], [10.619, 5.53, 8.836], [1.282, 1.996, 3.242], [5.683, 9.647, 5.578], [2.11, 4.028, 4.816], [5.986, 3.469, 11.093], [10.801, 10.529, 2.782], [7.77, 9.974, 2.795], [8.826, 0.02, 5.796], [3.655, 7.386, 6.833], [1.283, 1.45, 5.778], [5.728, 6.109, 8.627], [4.036, 2.226, 5.998], [7.166, 7.775, 4.417], [10.7, 4.568, 3.97], [1.876, 1.518, 0.398], [10.582, 1.482, 1.057], [4.692, 8.779, 8.53], [2.083, 10.144, 2.481], [10.891, 10.241, 7.532], [1.637, 3.294, 9.558], [3.756, 7.944, 10.684], [1.436, 8.518, 8.484], [8.813, 6.013, 6.784], [3.977, 0.35, 4.038], [7.246, 2.964, 3.675], [5.139, 5.155, 5.636], [6.507, 1.478, 6.714], [3.275, 4.74, 7.697], [0.249, 0.906, 9.327], [4.328, 2.122, 9.038], [7.584, 9.215, 8.034], [8.366, 4.569, 0.235], [7.82, 7.028, 10.563], [9.918, 1.998, 4.359], [8.63, 2.931, 6.699], [4.03, 11.126, 7.331], [4.351, 5.459, 10.545], [11.223, 4.202, 0.716], [7.478, 4.229, 8.992], [3.236, 6.58, 3.982]]}}, "structure_relaxed_by_dft": {"cubic_cell_side_angstrom": 11.236, "positions_angstrom": {"Hf": [[0.336, 8.686, 2.026], [0.177, 2.489, 10.707], [7.788, 2.743, 10.583], [6.463, 5.43, 10.498], [0.917, 0.59, 1.907], [7.677, 9.73, 4.743], [3.123, 5.681, 5.775], [3.047, 2.175, 4.24], [9.199, 4.384, 7.878], [2.978, 9.331, 7.53], [3.758, 6.766, 9.013], [0.181, 3.068, 5.172], [3.798, 6.693, 0.967], [0.359, 10.023, 9.477], [8.004, 1.8, 5.167], [5.122, 0.411, 5.734], [1.277, 4.884, 8.274], [8.323, 8.832, 9.739]], "La": [[10.188, 6.174, 11.005], [11.153, 10.668, 5.184], [5.463, 3.564, 7.525], [9.231, 3.513, 2.307], [9.058, 10.846, 1.031], [3.169, 9.947, 0.329], [3.65, 3.126, 11.183], [5.791, 4.835, 3.364], [6.224, 7.551, 6.843], [5.871, 1.107, 2.251], [2.287, 1.488, 7.986], [7.142, 7.918, 1.741], [5.488, 11.166, 9.319], [3.558, 8.931, 4.009], [9.279, 0.748, 8.123], [9.307, 6.575, 4.448], [1.342, 5.41, 2.791], [10.818, 7.701, 7.259]], "O": [[4.561, 8.421, 1.94], [9.79, 8.166, 1.209], [8.052, 5.592, 2.846], [9.514, 10.511, 9.973], [3.169, 4.873, 1.566], [10.264, 8.169, 9.486], [9.484, 8.807, 5.279], [7.183, 9.655, 11.167], [5.804, 6.087, 1.211], [4.393, 2.819, 2.893], [1.907, 6.145, 9.59], [7.386, 1.148, 9.446], [7.872, 1.727, 1.107], [2.44, 10.608, 9.25], [6.695, 0.419, 4.342], [9.667, 2.853, 9.608], [0.172, 7.447, 3.556], [1.788, 7.404, 1.346], [1.195, 6.063, 6.556], [0.641, 10.071, 0.303], [11.159, 3.57, 7.099], [4.72, 0.455, 0.307], [2.017, 9.522, 5.735], [10.6, 5.527, 8.812], [1.258, 2.0, 3.242], [5.66, 9.627, 5.57], [2.111, 4.025, 4.794], [5.971, 3.462, 11.082], [10.745, 10.496, 2.781], [7.727, 9.96, 2.781], [8.799, 0.015, 5.793], [3.651, 7.377, 6.787], [1.321, 1.452, 5.755], [5.715, 6.082, 8.596], [4.044, 2.233, 5.97], [7.128, 7.758, 4.401], [10.664, 4.551, 3.971], [1.877, 1.506, 0.416], [10.543, 1.492, 1.058], [4.681, 8.746, 8.498], [2.046, 10.107, 2.502], [10.902, 10.242, 7.516], [1.643, 3.297, 9.557], [3.722, 7.937, 10.648], [1.451, 8.479, 8.475], [8.781, 6.003, 6.771], [3.96, 0.338, 4.017], [7.232, 2.978, 3.685], [5.151, 5.154, 5.626], [6.504, 1.471, 6.715], [3.264, 4.724, 7.663], [0.249, 0.913, 9.324], [4.327, 2.117, 9.016], [7.564, 9.19, 8.001], [8.359, 4.551, 0.226], [7.804, 7.003, 10.538], [9.911, 1.964, 4.375], [8.624, 2.923, 6.69], [4.003, 11.098, 7.297], [4.334, 5.458, 10.516], [11.199, 4.207, 0.745], [7.46, 4.213, 8.972], [3.277, 6.538, 3.943]]}}, "run_times": ["melt and quench on the learned potential PET-MAD-S 1.6, 6 runs (99 atoms): 11,687 to 22,250 s each on 4 vCPUs (AMD EPYC).", "r²SCAN+rVV10 relaxation in VASP, 6 runs (99 atoms): 528 to 6,086 s each on 16 vCPUs (AMD EPYC, Intel Xeon).", "r²SCAN response to a field in VASP, 4 runs (99 atoms): 1,940 to 4,527 s each on 16 vCPUs (AMD EPYC, Intel Xeon).", "r²SCAN+rVV10 force constants in VASP, 4 runs (99 atoms): 1,030 to 1,768 s each on 16 vCPUs (AMD EPYC, Intel Xeon).", "r²SCAN+rVV10 elastic constants in VASP, 6 runs (99 atoms): 1,671 to 4,473 s each on 16 vCPUs (AMD EPYC, Intel Xeon).", "HSE06 levels in VASP, 4 runs (99 atoms): 299 to 805 s each on 16 vCPUs (AMD EPYC, Intel Xeon).", "r²SCAN optical spectrum in VASP, 4 runs (99 atoms): 818 to 1,587 s each on 16 vCPUs (AMD EPYC, Intel Xeon)."]}